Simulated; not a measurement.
{"material": "amorphous SiO₂/largely crystalline HfO₂ with an oxide layer of 75% B and 25% Sn", "family": "dipole layers between amorphous silica and largely crystalline hafnia", "design": {"dopant": "Sn", "codopant": "B", "share": 75}, "added_cations_1e14_per_cm2": {"B": 5.44, "Sn": 1.81}, "method": "Learned potentials made this structure. NEP89 quenched the two films, and PET-MAD relaxed them, and then, with every mass set to 25 u, melted the middle of the stack at 5000 K, held it at 3200 K for 4.5 ps, cooled it to 1400 K in 9 ps and then to 100 K, and relaxed it. r²SCAN at 500 eV (PAW, Γ point, dipole correction) then relaxed it for up to 12 steps, towards 0.12 eV/Å. Atoms tagged 0 stayed where the potentials put them, and those tagged 2 moved as one body. The undoped stacks' and crystalline oxides' values were calculated beforehand in the DFT code, with the same PAW files. A threshold shift is the vacuum step of a blank, which is the same stack with a layer of HfO₂, less this stack's.", "check_against_measurements": "This method missed its check: for six elements, differences between mean shifts were 0.32 V off, where 0.25 was allowed and predicting no change gives 0.44. That supports a large change's direction, and not its size. The other quantities are unchecked. No measured shift was compared for B. No measured shift was compared for Sn.", "limits": "There is no silicon channel, gate metal or fixed charge, and the layer was put at the interface by hand. The potentials have no explicit long-range electrostatics. PET-MAD's energies favour large dipoles more than r²SCAN's do, so it probably exaggerates differences between layers. The slab's free faces can set its gap. The melt's height is fixed by an assumed volume for each oxide, which the added thickness mostly repeats.", "note": "This is one small glass. Its step scatters from glass to glass by 0.6 to 1.2 V, depending on the layer, so only the mean of many is a prediction. A state's shares are as the DFT code divides it among the atoms, and another division would give other shares.", "zero_of_the_shifts": "The blank only adds HfO₂ to HfO₂, which should shift nothing, yet its vacuum step lies 0.26 ± 0.05 V from that of the stack with no layer, for an unknown cause. So the zero of these shifts is unsure by about that much, and those from the blank were mostly more negative than the measured ones. This layer's mean shift is negative from the blank and positive from the stack with no layer, so the calculation doesn't show which way it moves a threshold.", "threshold_shift_of_all_cells_V": {"mean": -0.013, "standard_error": 0.08, "cells": 111, "mean_from_the_stack_with_no_layer": 0.24}, "r2SCAN": {"vacuum_step_hafnia_less_silica_eV": -1.818, "slab_gap_eV": 3.944, "highest_filled_state_shares": {"O": 0.95, "Si": 0.04, "Hf": 0.01, "Sn": 0.0, "B": 0.01}, "lowest_empty_state_shares": {"O": 0.5, "Si": 0.0, "Hf": 0.23, "Sn": 0.23, "B": 0.03}, "threshold_shift_V": -0.012, "largest_force_left_eV_per_angstrom": 0.048, "dopants": {"B": {"effective_coordination_number": 2.98, "oxygen_bond_angstrom": 1.374, "share_of_its_oxygens_on_Si": 0.27, "share_of_its_oxygens_on_Hf": 0.33}, "Sn": {"effective_coordination_number": 4.54, "oxygen_bond_angstrom": 1.993, "share_of_its_oxygens_on_Si": 0.1, "share_of_its_oxygens_on_Hf": 0.6}}, "Si_O_Si_bridges": 44, "oxygens_on_one_Si": 8, "O_O_bonds": 0}, "structure_from_the_learned_potentials": {"cell_angstrom": [10.5, 10.5, 29.0], "elements": "O O Si O O Si O O O O Si Si O Si O O Si Si Si O Si O O O Si Si O O O O Si Si O O O O Si O O O O O Si O Si Si O Si O O O O Si O O O O O O O O Si O Si Si Si O O Si O O O O O Hf O O O O O O Hf Hf Hf Hf O Hf Hf O O O O O O O Hf O Hf O O O O O O Hf O Hf Hf O O Hf O Hf O O O O O Hf Hf Hf O O Hf O O O Hf O O O Hf Hf O O Hf O O O O Hf Hf O O Sn O O B O B O O O O O B B O O B Sn O O O B", "tags": "100111001101111001110010100101000110100000010100001100010110011111110101211221212111122111112222212112211222112221221111111122221112212212112222111111111111111111111", "positions_angstrom": [[6.831, 5.565, 11.556], [4.109, 6.675, 7.518], [1.584, 4.051, 8.041], [9.457, 8.442, 11.501], [5.343, 3.8, 11.037], [9.025, 2.703, 11.132], [2.352, 7.379, 5.765], [8.678, 5.124, 7.658], [5.519, 8.677, 11.727], [8.631, 3.281, 9.675], [1.629, 8.667, 6.486], [6.526, 4.055, 12.195], [7.48, 1.48, 14.466], [1.35, 9.308, 9.486], [9.141, 1.094, 11.192], [1.655, 8.47, 8.112], [7.398, 9.168, 8.574], [0.464, 4.916, 10.756], [9.824, 10.1, 11.284], [6.72, 0.351, 12.5], [3.836, 0.393, 6.343], [2.869, 3.189, 7.573], [3.185, 7.758, 12.503], [0.127, 3.354, 7.877], [2.295, 7.459, 13.829], [7.943, 5.652, 6.294], [7.91, 9.407, 5.474], [0.773, 6.056, 11.929], [6.96, 10.434, 7.654], [4.407, 6.404, 10.717], [5.672, 6.67, 7.938], [6.789, 10.482, 6.033], [5.194, 10.15, 5.793], [2.28, 0.139, 9.734], [3.209, 7.926, 15.081], [5.534, 3.272, 6.7], [0.018, 7.263, 11.056], [0.074, 8.82, 5.998], [6.182, 8.06, 8.634], [6.534, 6.389, 6.607], [7.602, 4.289, 5.422], [2.514, 9.981, 6.091], [3.943, 3.288, 6.344], [3.82, 8.792, 9.855], [9.007, 8.393, 6.2], [4.168, 7.915, 11.221], [3.984, 0.674, 7.949], [2.973, 6.073, 6.512], [8.116, 2.613, 7.325], [3.692, 1.853, 5.589], [7.819, 3.101, 12.12], [1.588, 4.429, 9.668], [9.042, 3.619, 8.173], [3.614, 4.779, 5.69], [7.008, 1.477, 5.389], [9.965, 6.07, 10.026], [8.846, 6.849, 5.647], [10.362, 3.576, 11.471], [5.897, 3.975, 13.651], [8.65, 8.45, 7.798], [5.913, 5.393, 8.906], [3.863, 10.417, 9.429], [10.405, 10.018, 9.747], [6.183, 10.056, 11.196], [3.387, 8.324, 16.595], [5.585, 5.333, 10.488], [1.326, 8.099, 10.557], [5.08, 0.449, 10.363], [7.038, 2.917, 6.159], [7.423, 9.72, 10.127], [1.665, 5.462, 7.263], [3.956, 7.234, 17.701], [0.576, 6.004, 23.604], [6.756, 4.031, 17.744], [2.749, 4.302, 19.45], [8.216, 7.745, 21.596], [5.495, 0.75, 21.791], [0.334, 4.251, 14.884], [8.26, 2.494, 23.55], [4.06, 9.522, 19.904], [0.57, 2.504, 23.61], [6.323, 9.469, 17.386], [2.938, 7.817, 19.479], [0.132, 5.858, 18.061], [5.51, 5.883, 18.025], [0.568, 9.507, 23.611], [6.968, 4.245, 23.177], [8.081, 7.667, 19.445], [9.433, 9.568, 19.907], [1.518, 9.593, 19.684], [6.885, 5.89, 19.614], [6.87, 2.502, 19.815], [8.216, 4.243, 21.592], [8.26, 9.49, 23.556], [5.495, 4.25, 21.787], [1.718, 7.755, 23.182], [0.245, 0.752, 21.794], [2.777, 0.737, 19.573], [2.966, 7.761, 21.595], [1.595, 2.415, 19.633], [9.814, 2.443, 16.0], [8.216, 0.742, 21.598], [5.495, 7.753, 21.79], [9.409, 4.225, 17.989], [5.431, 2.519, 18.326], [0.243, 7.755, 21.795], [4.38, 2.501, 22.077], [6.966, 7.746, 23.18], [6.999, 9.473, 19.395], [4.207, 4.218, 18.126], [1.716, 0.755, 23.185], [8.265, 5.989, 23.551], [9.631, 2.499, 22.079], [9.429, 2.423, 19.827], [5.819, 2.498, 23.604], [3.011, 9.506, 23.555], [3.833, 1.193, 17.857], [1.589, 0.936, 17.41], [8.018, 4.215, 19.48], [0.222, 9.498, 18.196], [0.169, 2.559, 18.137], [9.486, 0.638, 17.812], [6.803, 7.556, 17.813], [8.027, 0.748, 19.474], [2.967, 4.253, 21.592], [3.016, 6.005, 23.546], [3.014, 2.508, 23.553], [9.633, 5.999, 22.078], [5.671, 5.709, 16.068], [1.632, 6.208, 19.369], [4.112, 6.084, 19.948], [9.629, 9.502, 22.082], [6.965, 0.745, 23.182], [7.716, 9.636, 16.059], [5.823, 5.999, 23.601], [4.383, 6.002, 22.073], [9.391, 5.956, 19.912], [0.245, 4.25, 21.793], [0.51, 6.234, 16.165], [1.406, 4.161, 17.881], [1.721, 4.252, 23.18], [4.379, 9.502, 22.08], [5.818, 9.498, 23.608], [2.966, 0.759, 21.598], [8.862, 0.669, 15.65], [2.011, 8.617, 17.452], [9.701, 7.78, 18.078], [4.588, 1.652, 15.249], [0.99, 8.416, 13.768], [0.888, 5.504, 15.078], [0.11, 10.345, 12.71], [6.707, 0.95, 17.853], [4.139, 2.449, 19.989], [5.143, 1.052, 14.154], [1.858, 5.944, 14.215], [2.865, 1.163, 16.868], [9.67, 3.69, 15.328], [3.255, 1.353, 15.583], [5.286, 2.535, 16.063], [0.344, 9.612, 13.856], [6.548, 4.085, 15.495], [10.425, 10.066, 15.092], [8.475, 4.278, 15.14], [4.507, 9.476, 16.621], [6.46, 0.953, 13.715]]}, "structure_after_r2SCAN": {"cell_angstrom": [10.5, 10.5, 29.0], "elements": "O O Si O O Si O O O O Si Si O Si O O Si Si Si O Si O O O Si Si O O O O Si Si O O O O Si O O O O O Si O Si Si O Si O O O O Si O O O O O O O O Si O Si Si Si O O Si O O O O O Hf O O O O O O Hf Hf Hf Hf O Hf Hf O O O O O O O Hf O Hf O O O O O O Hf O Hf Hf O O Hf O Hf O O O O O Hf Hf Hf O O Hf O O O Hf O O O Hf Hf O O Hf O O O O Hf Hf O O Sn O O B O B O O O O O B B O O B Sn O O O B", "tags": "100111001101111001110010100101000110100000010100001100010110011111110101211221212111122111112222212112211222112221221111111122221112212212112222111111111111111111111", "positions_angstrom": [[7.019, 5.584, 11.434], [4.109, 6.675, 7.518], [1.584, 4.051, 8.041], [9.575, 8.458, 11.571], [5.412, 3.871, 11.13], [9.113, 2.685, 11.134], [2.352, 7.379, 5.765], [8.678, 5.124, 7.658], [5.71, 8.709, 11.665], [8.684, 3.246, 9.681], [1.629, 8.667, 6.486], [6.683, 4.135, 12.173], [8.04, 1.434, 14.287], [1.429, 9.295, 9.502], [9.314, 1.094, 11.263], [1.655, 8.47, 8.112], [7.398, 9.168, 8.574], [0.516, 4.932, 10.772], [9.984, 10.097, 11.351], [7.012, 0.33, 12.419], [3.836, 0.393, 6.343], [2.869, 3.189, 7.573], [3.356, 7.982, 12.403], [0.127, 3.354, 7.877], [2.667, 7.576, 13.788], [7.943, 5.652, 6.294], [7.91, 9.407, 5.474], [0.82, 6.049, 11.968], [6.96, 10.434, 7.654], [4.53, 6.444, 10.763], [5.672, 6.67, 7.938], [6.789, 10.482, 6.033], [5.194, 10.15, 5.793], [2.374, 0.109, 9.797], [3.698, 8.013, 14.958], [5.534, 3.272, 6.7], [0.102, 7.265, 11.081], [0.074, 8.82, 5.998], [6.182, 8.06, 8.634], [6.534, 6.389, 6.607], [7.602, 4.289, 5.422], [2.514, 9.981, 6.091], [3.943, 3.288, 6.344], [3.957, 8.809, 9.782], [9.007, 8.393, 6.2], [4.352, 7.988, 11.15], [3.984, 0.674, 7.949], [2.973, 6.073, 6.512], [8.116, 2.613, 7.325], [3.692, 1.853, 5.589], [7.873, 3.062, 12.092], [1.615, 4.424, 9.668], [9.042, 3.619, 8.173], [3.614, 4.779, 5.69], [7.008, 1.477, 5.389], [10.033, 6.094, 10.039], [8.846, 6.849, 5.647], [10.412, 3.597, 11.486], [6.195, 4.241, 13.677], [8.65, 8.45, 7.798], [5.913, 5.393, 8.906], [3.949, 10.44, 9.431], [10.5, 10.014, 9.795], [6.337, 10.104, 11.156], [3.999, 8.472, 16.435], [5.679, 5.36, 10.491], [1.416, 8.076, 10.562], [5.177, 0.477, 10.365], [7.038, 2.917, 6.159], [7.538, 9.748, 10.082], [1.665, 5.462, 7.263], [4.631, 7.437, 17.562], [1.34, 6.193, 23.454], [7.428, 4.249, 17.621], [3.439, 4.49, 19.309], [8.98, 7.934, 21.446], [6.26, 0.939, 21.641], [0.87, 4.315, 14.782], [9.024, 2.682, 23.4], [4.806, 9.707, 19.709], [1.334, 2.693, 23.46], [6.834, 9.654, 17.382], [3.628, 8.02, 19.332], [0.826, 6.044, 17.937], [6.197, 6.096, 17.965], [1.333, 9.696, 23.461], [7.732, 4.434, 23.027], [8.792, 7.874, 19.316], [10.159, 9.74, 19.767], [2.234, 9.774, 19.524], [7.618, 6.073, 19.518], [7.593, 2.702, 19.676], [8.98, 4.432, 21.442], [9.024, 9.679, 23.406], [6.259, 4.439, 21.637], [2.482, 7.944, 23.032], [1.009, 0.941, 21.644], [3.471, 0.922, 19.443], [3.73, 7.95, 21.445], [2.306, 2.604, 19.484], [10.294, 2.562, 15.895], [8.98, 0.931, 21.448], [6.259, 7.942, 21.639], [10.096, 4.418, 17.823], [6.126, 2.715, 18.196], [1.007, 7.944, 21.645], [5.144, 2.69, 21.926], [7.73, 7.934, 23.03], [7.697, 9.676, 19.338], [4.888, 4.412, 18.0], [2.48, 0.944, 23.035], [9.029, 6.178, 23.4], [10.395, 2.688, 21.929], [10.159, 2.621, 19.686], [6.583, 2.687, 23.454], [3.775, 9.695, 23.405], [4.508, 1.373, 17.72], [2.247, 1.114, 17.282], [8.733, 4.405, 19.341], [0.894, 9.682, 18.032], [0.848, 2.749, 17.989], [10.125, 0.814, 17.709], [7.421, 7.779, 17.784], [8.722, 0.931, 19.35], [3.731, 4.442, 21.441], [3.78, 6.194, 23.396], [3.778, 2.697, 23.403], [10.397, 6.188, 21.928], [6.345, 6.009, 15.994], [2.361, 6.383, 19.229], [4.852, 6.293, 19.799], [10.393, 9.691, 21.932], [7.729, 0.934, 23.032], [8.246, 9.743, 16.082], [6.587, 6.188, 23.451], [5.147, 6.191, 21.923], [10.126, 6.14, 19.766], [1.009, 4.439, 21.643], [1.076, 6.329, 16.011], [2.086, 4.343, 17.752], [2.485, 4.441, 23.03], [5.143, 9.691, 21.93], [6.582, 9.687, 23.458], [3.73, 0.948, 21.448], [9.339, 0.788, 15.62], [2.637, 8.739, 17.32], [10.377, 7.96, 17.928], [5.179, 1.948, 15.141], [1.306, 8.441, 13.86], [1.418, 5.568, 14.937], [0.314, 10.316, 12.758], [7.364, 1.12, 17.748], [4.867, 2.621, 19.849], [5.651, 1.334, 14.032], [2.361, 6.009, 14.048], [3.514, 1.39, 16.753], [10.183, 3.774, 15.176], [3.842, 1.71, 15.486], [5.959, 2.74, 15.974], [0.686, 9.645, 13.906], [7.111, 4.36, 15.39], [10.926, 10.192, 15.149], [9.001, 4.354, 14.889], [5.082, 9.656, 16.416], [6.933, 1.035, 13.595]]}, "run_times": ["melt and quench of 2 cells with the learned potential PET-MAD, 64 runs (165 atoms): 3,891 to 7,274 s each on 4 vCPUs (AMD EPYC).", "r²SCAN relaxation, 127 runs (165 atoms): 132 to 909 s each on 16 vCPUs (AMD EPYC, Intel Xeon).", "HSE06 single point, 4 runs (165 atoms): 714 to 772 s each on 16 vCPUs (Intel Xeon)."]}